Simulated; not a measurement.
{"formula": "KMgF3", "space_group": "Pm-3m", "property": "the optical frequencies, with the atoms that move in each", "method": {"name": "lattice dynamics at Γ, starting from the crystal as relaxed in r²SCANh", "program": "our DFT code", "run_in": "r²SCANh", "as_run": ["Our DFT code calculated the vibrations at Γ by perturbation theory in r²SCANh, for the relaxed crystal."], "in_general": "The harmonic frequencies at the zone centre of the primitive cell are calculated in the ground state's own method and magnetic order, for a metal or an insulator. They leave out the longitudinal shift, anharmonicity and the rest of the zone, so they can't show that a crystal is stable. Against 15 or more crystals' measurements, r²SCAN's and HSE06's highest frequency was typically 2 or 3% off, more if soft. Our DFT code gives the force constants, or VASP the forces on displaced atoms, from which our own scripts take them. The scripts impose the crystal's symmetry and the acoustic sum rule, and find the modes."}, "notes": ["Our DFT code calculated the vibrations at Γ by perturbation theory in r²SCANh, for the relaxed crystal."], "values": {"lowest_optical_vibration_at_Γ_in_cm⁻¹": 160, "highest_vibration_at_Γ_without_the_longitudinal_shift_in_cm⁻¹": 478}, "structure": {"cell": {"a": 3.971}, "sites": [["K", "1a", 0, 0, 0], ["Mg", "1b", 0.5, 0.5, 0.5], ["F", "3c", 0, 0.5, 0.5]], "relaxed_in": "r²SCANh", "starting_structure": "a measured one from the Crystallography Open Database"}, "notes_on_the_results": {"notes": ["Optical vibrations at Γ in cm⁻¹, each with the element that has the largest share of its kinetic energy: 160 (×3, 67% K), 198 (×3, 100% F), 297 (×3, 56% F), 478 (×3, 69% F). In a polar crystal these are the transverse frequencies.", "Each element's frequency in cm⁻¹, if one of its atoms moved in every primitive cell, all in step, with the other atoms held, as a root mean square over sites and directions: K 133, Mg 331 and F 291. That leaves out the forces between an atom and its own copies, the nearest 4.0 Å away, so an atom that moved alone could be far faster. The root mean square of all the frequencies at Γ, with the three acoustic ones as zero, is 276 cm⁻¹."]}, "run_times": {"this_calculation": ["Our DFT code, r²SCANh DFPT Γ-point phonons with their ground state (5 atoms, 128 k-points): 44 s on 16 vCPUs (AMD EPYC)."]}}